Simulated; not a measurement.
{"formula": "CePt2Al2", "space_group": "P4/nmm", "property": "Bader charges", "method": {"name": "r²SCAN, with Bader's analysis of the density", "program": "our DFT code", "known_error": "In our tests on over 100 crystals, our DFT code's and VASP's mean charges of an element differed by 0.01 e in the median, and by about 0.3 e at most, in perchlorates, where our DFT code's match a calculation with all the electrons."}, "notes": ["Sites are numbered by element in the order of the structure's list, and are given only where an element's atoms differ by 0.05 e or more.", "A Bader charge is not an oxidation state: in a salt it's usually smaller, and in an alloy it also counts how the atoms share the space.", "Our own script averages the atoms' charges, and gives any maximum of the density on a bond between two like atoms of a non-metal or metalloid to those atoms.", "Electrons between the atoms, as in an electride, count as an atom's unless the density has a maximum there.", "The values leave out spin–orbit coupling.", "The remaining notes are on the crystal's structure and ground state.", "r²SCAN leaves the 4f electron of trivalent Ce at the Fermi level, which can make an insulator a metal. A partly filled 4f shell has several states in r²SCAN, and a calculation can end in one that is up to 0.1 eV per atom above the lowest.", "r²SCAN can give a metal moments that are too large, or that the real one lacks, and can choose the wrong order."], "values": {"mean_charges_e": {"Ce": 1.62, "Pt": -2.65, "Al": 1.84}, "charges_of_unlike_sites_e": {"Pt1": -1.99, "Pt2": -3.3, "Al1": 1.78, "Al2": 1.9}, "mean_basin_volumes_Å3": {"Ce": 20.3, "Pt": 30.3, "Al": 7.1}}, "structure": {"origin_choice": 2, "cell": {"a": 4.296, "c": 10.31}, "sites": [["Ce", "2c", 0.25, 0.25, 0.251], ["Pt", "2a", 0.75, 0.25, 0], ["Pt", "2c", 0.25, 0.25, 0.6332], ["Al", "2b", 0.75, 0.25, 0.5], ["Al", "2c", 0.25, 0.25, 0.8739]], "relaxed_in": "r²SCAN", "starting_structure": "a calculated one from the Open Quantum Materials Database"}, "ground_state": {"method": "r²SCAN", "program": "our DFT code", "energy_above_hull_meV_per_atom": 0, "magnetic_order": "antiferromagnetic"}, "run_times": {"this_property": ["Our DFT code, r²SCAN single point with Bader charges (20 atoms, 256 k-points, spin-polarised): 88 s on 16 vCPUs (AMD EPYC)."]}}